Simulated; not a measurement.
{"formula": "Bi2MgTiO6", "space_group": "R3", "property": "large polarons", "method": {"name": "r²SCAN, by Fröhlich's model and Feynman's solution of it, from the band masses, the Born charges and the vibrations at Γ", "program": "dft", "known_error": "In our tests on six simple semiconductors and halides, the electrons' coupling lay within 20% of the value that follows from measurements in five (listed by Devreese, arXiv:cond-mat/0004497) and was half of it in CuCl (whose measured phonon we took from memory), and holes, edges of d or f bands and compounds of Pb, Bi or Po weren't tested."}, "notes": ["Spin–orbit coupling is left out. Where an edge is made of the levels of Bi, other than s levels, it can change that carrier's mass severalfold, and the other values change with the mass.", "Masses are in electron masses, at the polar phonons' energy from each band edge, and α is the Fröhlich coupling. The model leaves out short-range forces, which can trap a carrier whatever its α.", "Here k is in the reciprocal vectors of the cell that is given.", "The remaining notes are on the crystal's structure and ground state.", "With spin–orbit coupling a gap in r²SCAN is usually too narrow, so it needn't be nearer the real one than the gap without."], "values": {"electron_frohlich_coupling": 2.53, "electron_polaron_binding_meV": 160, "electron_polaron_mass_m_e": 2.2, "hole_frohlich_coupling": 4.25, "hole_polaron_binding_meV": 275, "hole_polaron_mass_m_e": null, "mean_longitudinal_polar_phonon_meV": 61}, "structure": {"cell": {"a": 5.589, "c": 13.98}, "sites": [["Bi", "3a", 0, 0, 0], ["Bi", "3a", 0, 0, 0.493], ["Mg", "3a", 0, 0, 0.7162], ["Ti", "3a", 0, 0, 0.2173], ["O", "9b", 0.1041, 0.3623, 0.7821], ["O", "9b", 0.1108, 0.7722, 0.2795]], "relaxed_in": "r²SCAN", "starting_structure": "a calculated one from the Materials Project"}, "ground_state": {"method": "r²SCAN", "program": "dft", "energy_above_hull_meV_per_atom": 14, "magnetic_order": "none"}, "notes_on_the_results": {"notes": ["ε∞ is 5.77 and ε₀ is 40.7, and 1/ε∞ − 1/ε₀, as a mean over directions, is 0.148. The longitudinal polar modes that screen most lie between 25 and 83 meV. One mean stands for them only roughly.", "Electrons, at the zone-boundary point k = (0, 0, 1.5): the conductivity mass is 1.3, and α uses ⟨√m⟩² = 1.2. Summed over the polar modes, α is 2.53, and with a mean phonon of 61 meV the length √(ħ/2mω) is 7.1 Å. The polaron is bound by 160 meV, and its mass is 2.2.", "Holes, at a point near k = (0.33, −0.22, 0.89): the conductivity mass is 3.0, and α uses ⟨√m⟩² = 3.5. Summed over the polar modes, α is 4.25, and with a mean phonon of 61 meV the length √(ħ/2mω) is 4.2 Å. The polaron is bound by 275 meV, and its mass is 12. With the band's anisotropy, the coupling adds to the polaron's mass, to first order, as α = 5.68 would in a round band. By direction and band, the masses run from about 1.2 to 14 or more, so one mass stands for them only roughly. The polaron's mass counts as no value, since at so strong a coupling it rises steeply with any error in α, and the carrier may trap itself.", "Each band within 0.12 eV of an edge is calculated out to 0.4 Å⁻¹ from it, and interpolated smoothly between the calculated directions. The conductivity mass is from the carriers' mean squared speed in those bands, by Boltzmann's weights. Their kT is set to two fifths of the phonons' energy, so that a parabolic band's current would be carried at that energy.", "For the coupling and the range of masses, a band is taken as a parabola in each direction, which understates α and the polaron's mass where it flattens further out. Where it doesn't reach the phonons' energy, the parabola is fitted where it comes nearest to that, and is rough. In the coupling, a split-off band counts by its Boltzmann factor at 300 K, or is left out if it's over 0.04 eV away and flat in some direction. A polaron's mass is the conductivity mass times the factor that Feynman's whole solution gives for the ellipsoid that best fits its band.", "The remaining notes are on the crystal's structure and ground state.", "Without spin–orbit coupling, a wide gap in r²SCAN of an oxide of Bi is typically within about 10% of the measured edge of absorption."]}, "run_times": {"this_property": ["r²SCAN DFPT Γ-point phonons, permittivity and Born charges with their ground state (10 atoms, 4×4×4 k-mesh, further k-points of its own for the field's response): 38 s on 4 vCPUs (Intel Xeon 6975P-C).", "r²SCAN single point with band energies, 4 runs (10 atoms, 4×4×4 k-mesh): from 7 s (bands at 1 k-point) to 18 s (bands at 77 k-points) on 4 vCPUs (Intel Xeon), summing to 42 s.", "r²SCAN single point with band energies (10 atoms, 4×4×4 k-mesh, bands at 393 k-points): 26 s on 16 vCPUs (Intel Xeon).", "Together these used 12 vCPU-minutes."]}}